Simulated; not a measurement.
{"formula": "Na2ThGeSe4", "space_group": "P2/m", "property": "spin–orbit splittings at the band edges", "method": {"name": "r²SCAN with spin–orbit coupling", "program": "dft", "known_error": "In our tests on 11 semiconductors with no atom heavier than tellurium, r²SCAN's split-off energies were typically 5% under the measured ones (in Carrier and Wei, arXiv:cond-mat/0403409), while its gaps are usually too narrow, and its spin splittings have had only one test against measurement (Sakano et al., arXiv:1205.3005)."}, "notes": ["The bands, and so the gap, were made self-consistent with spin–orbit coupling, with no atom moved.", "The crystal has an inversion, which with time reversal keeps every level twofold, so no band's spins are split.", "Coordinates of k are in the reciprocal axes of the conventional cell.", "The remaining notes are on the crystal's structure and ground state.", "The gap in r²SCAN+rVV10 is typically 20 to 30% too narrow, by our tests."], "structure": {"cell": {"a": 7.205, "b": 4.203, "c": 7.196, "beta": 109.15}, "sites": [["Na", "1a", 0, 0, 0], ["Na", "1e", 0.5, 0.5, 0], ["Th", "1f", 0, 0.5, 0.5], ["Ge", "1g", 0.5, 0, 0.5], ["Se", "2m", 0.2498, 0, 0.7358], ["Se", "2n", 0.2587, 0.5, 0.2704]], "relaxed_in": "r²SCAN+rVV10", "starting_structure": "a calculated one from the Alexandria database"}, "values": {"r²SCAN_gap_without_the_coupling_eV": 1.63, "r²SCAN_gap_with_the_coupling_eV": 1.62, "valence_top_at": "zone-boundary point k = (0, 0.5, 0)", "conduction_bottom_at": "Γ", "valence_spin_splitting_meV": 0, "valence_spin_splitting_coefficient_α_eV_Å": 0, "conduction_spin_splitting_meV": 0, "conduction_spin_splitting_coefficient_α_eV_Å": 0}, "ground_state": {"method": "r²SCAN+rVV10", "program": "dft", "energy_above_hull_meV_per_atom": 56, "magnetic_order": "none"}, "notes_on_the_results": {"notes": ["Without the coupling, neither edge is a threefold level that lies clear of the other bands, so no split-off energy is given."]}, "run_times": {"this_property": ["r²SCAN single point, 2 runs (8 atoms): 9 s (48 k-points) and 15 s (200 k-points) on 4 vCPUs (Intel Xeon).", "r²SCAN single point with band energies, 3 runs (8 atoms, 48 k-points): from 10 s (bands at 8 k-points) to 19 s (bands at 115 k-points) on 4 vCPUs (Intel Xeon), summing to 41 s.", "r²SCAN+SOC single point with band energies (8 atoms, 48 k-points, with a search for the band edges over many further k-points): 9 s on 16 vCPUs (Intel Xeon).", "Together these used 6.7 vCPU-minutes."]}}